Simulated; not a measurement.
{"formula": "Na3Co(AsO4)(CO3)", "space_group": "P2_1", "property": "effective masses", "method": {"name": "r²SCAN+U without spin–orbit coupling or phonons, as the bare bands' conductivity masses, averaged over each edge's carriers at 300 K", "program": "The DFT code and BoltzTraP2 26.3.1"}, "notes": ["A carrier's mass is the harmonic mean over directions.", "The distance to the next band is the least at one k-point, among the states within 0.1 eV of the edge.", "The moments are held in their order, which a real crystal may have lost at 300 K. Another order, even of nearly the same energy, can halve or double a heavy mass.", "Values are capped at 50 mₑ. A heavier mass is only rough, and the interpolation's noise can make it far too light.", "These masses can depend strongly on the U, and with the same U two codes differed by a quarter in one of our tests. Real carriers in such a crystal may hop as small polarons, which are left out.", "The remaining notes are on the crystal's structure and ground state.", "In our tests on oxides, the gap in r²SCAN with a U missed measured ones by 0.5 eV on average, and was about as often too wide as too narrow.", "r²SCAN+U can choose the wrong magnetic order, or give one to a crystal that really has none.", "With a U, an order of the d orbitals can distort a crystal far more than it really does."], "caution": "Some of these results are doubtful; see the notes after them.", "values": {"electron_mass_mₑ": "over 50", "electron_masses_by_direction_mₑ": {"at 8° from the normal to the bc plane": 37, "at 8° from c": "over 50", "along b": "over 50"}, "electron_density_of_states_mass_mₑ": 12, "effective_density_of_conduction_states_at_300_K_per_cm3": 1e+21, "distance_to_the_next_conduction_band_of_its_spin_eV": 0.0, "hole_mass_mₑ": "over 50", "hole_masses_by_direction_mₑ": {"along a": "over 50", "along b": "over 50", "along c": "over 50"}, "hole_density_of_states_mass_mₑ": 19, "effective_density_of_valence_states_at_300_K_per_cm3": 2e+21, "distance_to_the_next_valence_band_of_its_spin_eV": 0.03}, "structure": {"cell": {"a": 5.132, "b": 6.751, "c": 9.067, "beta": 90.31}, "sites": [["Na", "2a", 0.2283, 0, 0.0799], ["Na", "2a", 0.2468, 0.7497, 0.7457], ["Na", "2a", 0.2479, 0.2492, 0.7461], ["Co", "2a", 0.2126, 0.5031, 0.3511], ["C", "2a", 0.2761, 0.4999, 0.0586], ["As", "2a", 0.3059, 0.9999, 0.4147], ["O", "2a", 0.0563, 0.503, 0.1278], ["O", "2a", 0.1686, 0.9986, 0.5824], ["O", "2a", 0.2221, 0.1967, 0.3092], ["O", "2a", 0.2265, 0.8031, 0.3073], ["O", "2a", 0.2779, 0.4996, 0.9168], ["O", "2a", 0.3655, 0.4987, 0.5597], ["O", "2a", 0.4898, 0.4968, 0.1329]], "relaxed_in": "r²SCAN+U (U = 2.3 eV on Co)", "starting_structure": "a calculated one from the Materials Project"}, "ground_state": {"method": "r²SCAN+U", "program": "dft", "energy_above_hull_meV_per_atom": 0, "magnetic_order": "antiferromagnetic"}, "notes_on_the_results": {"notes": ["Electrons: 37.1 mₑ at 8° from the normal to the bc plane, 57 at 8° from c and 90 along b, with a harmonic mean of 54. Their density-of-states mass, with all bands and valleys, is 11.6 mₑ. At the edge's own wavevector, the next band of its spin lies 0.03 eV higher. Among the states within 0.1 eV of the edge, that vertical distance falls to zero.", "Holes: 68 mₑ along a, 110 along b and 520 along c, with a harmonic mean of 120. Their density-of-states mass, with all bands and valleys, is 18.5 mₑ. At the edge's own wavevector, the next band of its spin lies 0.12 eV lower. Among the states within 0.1 eV of the edge, that vertical distance falls to about 0.03 eV.", "The magnetic cell is twice as large as the crystal's primitive cell. That folds the bands, so the next band can be the same one, brought from another wavevector.", "The remaining notes are on the crystal's structure and ground state.", "The crystal's structure is within 0.1 Å of space group P2_1/m.", "The crystal's relaxation began in space group P2_1/m with 26 atoms in the primitive cell, and didn't keep that symmetry."], "on_the_method": {"known_error": "We have no test on magnets or on bands as narrow as its electrons' and holes', whose masses depend strongly on the functional and the U, and whose real carriers often hop as small polarons."}}, "run_times": {"this_property": ["r²SCAN+U single point with band energies, 8 runs (52 atoms, 60 k-points, spin-polarised): from 1.9 min (bands at 1 k-point) to 15 min (bands at 235 k-points) on 16 vCPUs, summing to 56 min.", "BoltzTraP2, band interpolation and Boltzmann transport (52 atoms, 20 bands, 393 irreducible k-points): 7 s on 4 vCPUs (AMD EPYC).", "Together these used 15 vCPU-hours."]}}